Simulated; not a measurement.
{"formula": "Ta7Co6", "space_group": "R-3m", "property": "plasma frequency and Fermi velocity", "method": {"name": "r²SCAN", "program": "The DFT code and BoltzTraP2 26.3.1", "known_error": "In our tests on 28 metals, its plasma frequencies missed the measured ones by 13% in the median and were mostly too high, most of all in the magnets Fe and FeSn, at 1.7 and 2.6 times the measured."}, "notes": ["BoltzTraP2 interpolated the bands from 2350 irreducible k-points. The sums over the Fermi surface are at 300 K, without spin–orbit coupling, averaged over magnetic domains. The plasma frequency is Drude's, unscreened. All electrons are taken to have one mean free path λ, which isn't calculated. Correlations that make electrons heavier are left out.", "These are the figures of the magnetic order that is given, and can change much with that order.", "The remaining notes are on the crystal's structure and ground state.", "r²SCAN puts the magnetic metals Cr, Fe and Co too low in energy beside many of their compounds, so one that has been made can seem unstable, most of all where that element is among its competing phases."], "caution": "The crystal's structure or ground state is in some doubt; see the notes after the results.", "values": {"plasma_frequency_eV": 2.62, "rms_fermi_velocity_1e5_m_per_s": 1.97, "resistivity_times_mean_free_path_1e-16_ohm_m2": 15.3, "lowest_plasma_frequency_eV": 2.25, "highest_plasma_frequency_eV": 2.78, "resistivity_times_mean_free_path_along_best_axis_1e-16_ohm_m2": 13.8, "resistivity_times_mean_free_path_along_worst_axis_1e-16_ohm_m2": 19.6, "spin_polarisation_of_current_percent": -2}, "structure": {"cell": {"a": 4.94, "c": 26.122}, "sites": [["Ta", "3a", 0, 0, 0], ["Ta", "6c", 0, 0, 0.1658], ["Ta", "6c", 0, 0, 0.346], ["Ta", "6c", 0, 0, 0.4501], ["Co", "18h", 0.1627, 0.8373, 0.7449]], "relaxed_in": "r²SCAN", "starting_structure": "a calculated one from the Materials Project"}, "ground_state": {"method": "r²SCAN", "program": "dft", "energy_above_hull_meV_per_atom": 51, "magnetic_order": "ferrimagnetic", "kind_of_order_is_decided_in_this_method": false}, "notes_on_the_results": {"notes": ["The plasma frequency is 2.78 eV in the ab plane and 2.25 along c, with a root mean square of 2.62.", "The resistivity times λ is 13.8 × 10⁻¹⁶ Ω m² in the ab plane and 19.6 along c, with a harmonic mean of 15.3.", "The mean plasma frequency is 1.83 eV for the majority spin and 1.87 eV for the minority spin, which add in squares. In these sums the two spins have 0.42 and 0.53 states per eV and atom, with root-mean-square velocities of 2.07 and 1.89 × 10⁵ m/s. With one relaxation time, the current's spin polarisation is 2%, in favour of the minority spin.", "The remaining notes are on the crystal's structure and ground state.", "The magnetic order is undecided, since the lowest states are too close to rank with confidence. DFT often gives a metal weak moments that the real one lacks, so this one's may not be real.", "In its magnetic order, a distortion strains the crystal by up to 0.6%, which is averaged out in the structure that is given."]}, "run_times": {"this_property": ["r²SCAN single point with band energies, 13 runs (13 atoms, 500 k-points, spin-polarised): from 89 s (bands at 320 k-points) to 4.7 min (bands at 430 k-points) on 16 vCPUs, summing to 37 min.", "BoltzTraP2, band interpolation and Boltzmann transport, 4 runs (13 atoms, 19 bands): from 6 s (323 irreducible k-points) to 25 s (2,350 irreducible k-points) on 4 vCPUs (AMD EPYC), summing to 46 s.", "Together these used 10 vCPU-hours."]}}